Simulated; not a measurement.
{"formula": "Mg2B25", "space_group": "P-4n2", "property": "surface energy and work function", "of": {"face": "(1 1 0)", "terminations": ["MgB1.5 (out of MgB2), with 2 B at 0.58 Å beneath it as cut", "0.5 B (out of MgB2), with 2 B at 0.53 Å beneath it as cut"]}, "method": {"name": "r²SCAN on a slab", "program": "dft", "known_error": "In our r²SCAN tests on four faces of Fe and Ni, work functions were 0.25 to 1.0 eV too low, and Fe's mean surface energy matched measurement; other magnets' are untested."}, "notes": ["The slab was started in the crystal's magnetic order, and no other was tried at the face.", "The surface stress is rough: in our test on one face of a metal, it went from 0.8 to 1.9 N/m with the mesh and the thickness.", "The cut shares one plane's atoms unevenly between the two sides, and a face that ends in a whole plane can have very different values.", "The cut breaks 34.0 B–B (1.68 to 2.05 Å) and 12.4 Mg–B (2.13 to 2.47 Å) bonds per nm², for the two new faces together.", "The slab's two sides differ, so its energy and stress are their means, and any pair of numbers is in the order of the terminations.", "The slab is bare and stoichiometric. A learned potential (PET-OMat) chose its cut and starting positions, from which r²SCAN relaxed it, with its middle held. A reconstruction may have been missed, and no other thickness was tried.", "The remaining notes are on the crystal's structure and ground state.", "r²SCAN can give a metal moments that are too large, or that the real one lacks, and can choose the wrong order."], "caution": "Some of these results are doubtful; see the notes after them.", "values": {"mean_surface_energy_J_per_m2": 2.8, "work_function_eV": [3.96, 4.75], "mean_tensile_surface_stress_averaged_over_directions_N_per_m": 0.4, "outer_atoms_move_out_from_slab_middle_A": [{"B": {"least": -0.41, "greatest": 0.02}, "Mg": {"least": -0.16, "greatest": 0.06}}, {"B": -0.06}]}, "structure": {"cell": {"a": 9.063, "c": 5.051}, "sites": [["Mg", "2a", 0, 0, 0], ["Mg", "2c", 0, 0.5, 0.25], ["B", "2b", 0, 0, 0.5], ["B", "8i", 0.0773, 0.2407, 0.9149], ["B", "8i", 0.0807, 0.3264, 0.5983], ["B", "8i", 0.0921, 0.7694, 0.0878], ["B", "8i", 0.0997, 0.6921, 0.4154], ["B", "8i", 0.1211, 0.1343, 0.619], ["B", "8i", 0.2371, 0.2527, 0.4156]], "relaxed_in": "r²SCAN", "starting_structure": "a guess, made by putting other elements into another crystal's structure, and relaxing or resizing it with learned potentials", "slab": {"atoms": 108, "thickness_A": 12.8, "surface_cell": {"a": 5.05, "b": 12.82, "gamma": 90.0}}}, "ground_state": {"method": "r²SCAN", "program": "dft", "energy_above_hull_meV_per_atom": 0, "magnetic_order": "ferromagnetic", "kind_of_order_is_decided_in_this_method": false}, "notes_on_the_results": {"notes": ["Relaxing forms new B–B bonds of 1.73 Å in place of severed ones.", "It moves B atoms by up to 1.5 Å, so the values are of a face that has rearranged, and may no longer end as it was cut.", "Another cut of this face gives 2.85 J/m², as the mean of its two sides.", "The remaining notes are on the crystal's structure and ground state.", "The magnetic order is undecided, since a rougher run with opposed spins, which are slight within the atomic spheres, ended near or below parallel spins and wasn't followed up."]}, "run_times": {"this_property": ["The learned potential PET-OMat, first guess at the structure, which DFT may not use (54 atoms): 22 s on 4 vCPUs (AMD EPYC).", "The learned potential PET-OMat, screening and relaxations of candidate slabs, 6 runs: from 7 s (at most 96 atoms) to 7.3 min (at most 200 atoms, 6 faces) on 16 vCPUs, summing to 14 min.", "r²SCAN relaxation in a fixed cell, 6 runs (spin-polarised, cell with vacuum): from 4.3 min (162 atoms, 16 k-points, 7 steps) to 13 min (108 atoms, 24 k-points, 14 steps) on 16 vCPUs (AMD EPYC), summing to 52 min.", "r²SCAN single point, 8 runs (spin-polarised): from 1.7 min (54 atoms, 468 k-points) to 7.6 min (108 atoms, 66 k-points, cell with vacuum) on 16 vCPUs (AMD EPYC), summing to 40 min.", "r²SCAN single point with band energies (108 atoms, 66 k-points, bands at 22 k-points, spin-polarised, cell with vacuum): 8.7 min on 16 vCPUs (AMD EPYC).", "Together these used 31 vCPU-hours.", "These runs were for 5 cuts of its faces together."]}}